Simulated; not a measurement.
{"formula": "HfCoSb", "space_group": "F-43m", "property": "lattice thermal conductivity", "of": {"temperature_K": 600}, "method": {"name": "the phonons' Boltzmann equation with three-phonon, four-phonon and isotope scattering, and wave-like tunnelling between branches, on forces from r²SCAN", "program": "The DFT code, phono3py 4.13 and FourPhonon 1.3, with our own scripts for the force constants", "known_error": "In our test of r²SCAN near 300 K on 44 crystals that are bonded in three dimensions, it lay typically 13% above single crystals' measured values and 50% above polycrystals', and one in ten was off by a factor of 2."}, "notes": ["The conductivity is a mean over directions, for the perfect lattice as it is at 0 K, whether or not that survives to this temperature.", "The force constants were fitted to the forces in 78 randomly displaced supercells, with Born charges found by perturbation theory with r²SCAN.", "The strongest bonds set the cubic forces' share, which says little of a loosely held atom.", "The carriers' medians are weighted by the heat that each mode carries, and that of the free path needn't be the product of the other two. These medians follow whichever modes still carry the heat, so more scattering can raise them.", "Branches are counted from the lowest at each wavevector.", "The phonons' mesh has 4,913 wavevectors, and a listed mode's share of the heat is that of all its equivalent wavevectors together. The modes nearest Γ also stand for the longer waves that the mesh misses, so their shares, and those of the lowest frequencies, depend on the mesh.", "Tunnelling between branches is in the conductivity, and is left out of the shares of the heat and of the medians.", "The grains' walls are taken to scatter every phonon.", "The crystal is taken as perfectly ordered, and any mixing of its elements on one kind of site, as in a solid solution, would usually lower the conductivity, and greatly if their masses differ widely.", "Wavevectors q are in the reciprocal axes of the conventional cell.", "The values leave out spin–orbit coupling.", "The remaining notes are on the crystal's structure and ground state.", "The gap in r²SCAN is typically 20 to 30% too narrow, by our tests."], "structure": {"cell": {"a": 6.028}, "sites": [["Hf", "4a", 0, 0, 0], ["Co", "4c", 0.25, 0.25, 0.25], ["Sb", "4b", 0.5, 0.5, 0.5]], "relaxed_in": "r²SCAN", "starting_structure": "a calculated one from the Open Quantum Materials Database"}, "values": {"conductivity_W_per_m_K": 10, "isotopically_pure_conductivity_W_per_m_K": 11, "conductivity_in_100_nm_grains_W_per_m_K": 7.4, "frequency_below_which_heat_is_carried_in_100_nm_grains_cm-1": {"50%": 96, "90%": 172}, "percent_of_heat_by_the_lowest_three_branches_in_100_nm_grains": 80, "lattice_thermal_diffusivity_mm2_per_s": 4.7, "isochoric_heat_capacity_MJ_per_m3_K": 2.23, "heat_carriers": {"median_free_path_nm": 30, "median_speed_km_per_s": 2.7, "median_lifetime_ps": 10, "percent_of_heat_capacity_that_carries_half_the_heat": 3.7}, "frequency_below_which_heat_is_carried_cm-1": {"50%": 84, "90%": 166}, "percent_of_heat_by_frequency_cm-1": {"0 to 20": 8, "20 to 40": 10, "40 to 60": 12, "60 to 80": 17, "80 to 100": 18, "100 to 120": 17, "120 to 140": 4, "140 to 160": 2, "160 to 180": 8, "over 180": 4}, "percent_of_heat_by_branch": {"1": 25, "2": 31, "3": 29, "4": 7, "5": 3, "6": 2, "7 to 9": 2}, "modes_that_carry_the_most_heat": [{"branch": 1, "at": "q = (2/17, 0, 0)", "equivalent_wavevectors": 6, "frequency_cm-1": 18, "speed_km_per_s": 2.7, "lifetime_ps": 260, "percent_of_heat": 2.9}, {"branch": 2, "at": "q = (2/17, 0, 0)", "equivalent_wavevectors": 6, "frequency_cm-1": 18, "speed_km_per_s": 2.7, "lifetime_ps": 260, "percent_of_heat": 2.9}, {"branch": 3, "at": "q = (1/17, 1/17, 1/17)", "equivalent_wavevectors": 8, "frequency_cm-1": 28, "speed_km_per_s": 4.8, "lifetime_ps": 50, "percent_of_heat": 2.5}, {"branch": 3, "at": "q = (3/17, 1/17, 1/17)", "equivalent_wavevectors": 24, "frequency_cm-1": 54, "speed_km_per_s": 4.9, "lifetime_ps": 23, "percent_of_heat": 2.5}, {"branch": 3, "at": "q = (2/17, 0, 0)", "equivalent_wavevectors": 6, "frequency_cm-1": 34, "speed_km_per_s": 5.2, "lifetime_ps": 51, "percent_of_heat": 2.1}, {"branch": 3, "at": "q = (3/17, 3/17, 1/17)", "equivalent_wavevectors": 24, "frequency_cm-1": 68, "speed_km_per_s": 4.5, "lifetime_ps": 17, "percent_of_heat": 1.4}, {"branch": 3, "at": "q = (5/17, 3/17, 1/17)", "equivalent_wavevectors": 48, "frequency_cm-1": 92, "speed_km_per_s": 4.2, "lifetime_ps": 9.6, "percent_of_heat": 1.4}, {"branch": 3, "at": "q = (4/17, 2/17, 0)", "equivalent_wavevectors": 24, "frequency_cm-1": 72, "speed_km_per_s": 4.7, "lifetime_ps": 14, "percent_of_heat": 1.2}], "heat_capacity_weighted_anharmonic_linewidth_percent_of_frequency": 1.1, "cubic_forces_at_classical_thermal_displacements_percent_of_harmonic": 16, "four_phonon_percent_of_heat_carrying_phonons_scattering": 6, "tunnelling_percent_of_conductivity": 1}, "measured": ["The measured thermal conductivity of the lattice is 11.9 W/(m K), less the electrons' share (assessed by Gurunathan et al., arXiv:2205.01520, 2022).", "Another published value of the thermal conductivity of the lattice is 17 W/(m K), at 300 K (quoted by Toher et al., arXiv:1407.7789, 2014).", "Defects scatter too, so a real sample's value tends to lie below a perfect crystal's."], "ground_state": {"method": "r²SCAN", "program": "dft", "energy_above_hull_meV_per_atom": 0, "magnetic_order": "none"}, "notes_on_the_results": {"notes": ["The conductivity would be 8% higher without four-phonon scattering, and 2% lower in the relaxation-time approximation.", "Our own correction for the longest sound waves, which phono3py's mesh samples poorly, gives 6% of the conductivity.", "By the fitted force constants, the lowest optical mode at Γ is 179 cm⁻¹, with 53% of its kinetic energy on Sb and 45% on Hf; and the lowest mode of the waves that double the cell, at X, is 89 cm⁻¹, moving the atoms mostly along the wavevector, with 66% of its kinetic energy on Hf and 34% on Sb. A mode can be low because its atoms are heavy, so these shares needn't show which atom is held most loosely.", "A separate calculation of its harmonic spectrum, by frozen waves, found no imaginary mode at its own wavevectors."]}, "run_times": {"this_property": ["Drawing of randomly displaced supercells: 1 s on 4 vCPUs (AMD EPYC).", "r²SCAN single point, 76 runs: from 22 s (18 atoms, 18 k-points) to 52 s (30 atoms, 16 k-points) on 4 vCPUs (AMD EPYC), summing to 44 min.", "r²SCAN single point, 6 runs (30 atoms): from 15 s (18 k-points) to 41 s (48 k-points) on 16 vCPUs (AMD EPYC), summing to 2.8 min.", "r²SCAN DFPT permittivity and Born charges with their ground state (3 atoms, 7×7×7 k-mesh, further k-points of its own for the field's response): 12 s on 4 vCPUs (AMD EPYC).", "phono3py and FourPhonon, phonon Boltzmann transport with three-phonon scattering and randomly sampled four-phonon processes, after a fit of force constants to given forces (3 atoms, 4,913 three-phonon q-points): 80 s on 16 vCPUs (AMD EPYC).", "Together these used 4.1 vCPU-hours."]}}